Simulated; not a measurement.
{"formula": "LaIr3Si7", "space_group": "R-3c", "property": "relaxed structure and formation energy", "method": {"name": "r²SCAN", "program": "dft", "known_error": "On alloys and other crystals with few anions or none in our tests, it missed measured formation enthalpies by 0.05 eV per atom and volumes by 1.5% on average. Its competing phases and elements may have used any of our builds. Put on one zero, their energies agreed within 0.13 meV per atom in nine of ten, but about one magnetic run in fifty ended in another state."}, "notes": ["A learned potential took the relaxation's first steps, and DFT finished it. No distortion of lower symmetry was looked for, except any that an order of spins or orbitals brings, so the crystal may be unstable against one.", "The values with spin–orbit coupling rest on a further run, with no atom moved. All the others leave it out.", "The hull is built from a list of measured and predicted phases of these elements, in the same method. Most of those were relaxed by a learned potential and then loosely by DFT, which in a few left the potential's cell as it was.", "In our tests the cohesive energies of 22 transition metals missed by 0.4 eV per atom on average, and a compound carries its elements' errors in proportion.", "A label such as Si1 counts that element's sites, in the structure's order.", "The formation energy is relative to double hcp La, fcc Ir and diamond Si.", "Our list of phases has no other structure of this formula, so none was compared.", "In an intermetallic compound, boride, carbide or silicide of a transition metal, the gap in r²SCAN can be too wide as well as too narrow."], "caution": "Some of these results are doubtful; see the notes after them.", "structure": {"cell": {"a": 7.682, "c": 20.334}, "sites": [["La", "6b", 0, 0, 0], ["Ir", "18e", 0.3172, 0, 0.25], ["Si", "6a", 0, 0, 0.25], ["Si", "36f", 0.0111, 0.1991, 0.1382]], "relaxed_in": "r²SCAN", "before_relaxation": {"source": "a calculated one from the Alexandria database", "space_group": "R-3c", "cell": {"a": 7.711, "c": 20.423}, "sites": [["La", "6b", 0, 0, 0], ["Ir", "18e", 0.3167, 0, 0.25], ["Si", "6a", 0, 0, 0.25], ["Si", "36f", 0.0115, 0.2008, 0.1377]]}}, "values": {"formation_energy_eV_per_atom": -0.704, "energy_above_hull_meV_per_atom": 25, "cohesive_energy_eV_per_atom": 5.98, "band_gap_eV": 0.28, "gap_is_direct": false, "least_direct_gap_eV": 0.78, "density_g_per_cm3": 8.75, "volume_Å3_per_atom": 15.74, "magnetic_order": "none", "formation_energy_with_spin_orbit_eV_per_atom": -0.695, "band_gap_with_spin_orbit_eV": 0.28, "least_direct_gap_with_spin_orbit_eV": 0.74, "dimensions_of_bonding": 3, "is_polar": false, "nearest_neighbours_Å": {"Ir–Si": 2.44, "La–Ir": 3.12}, "neighbours": {"La": "6 Ir at 3.12 Å and 12 Si (6 at 3.18 and 6 at 3.24 Å)", "Ir": "7 Si at 2.44 to 2.55 Å and 2 La at 3.12 Å", "Si1": "3 Ir at 2.44 Å and 6 Si at 2.72 Å", "Si2": "3 Ir (1 at 2.46, 1 at 2.53 and 1 at 2.55 Å), 5 Si at 2.58 to 2.86 Å and 2 La at 3.18 and 3.24 Å"}, "lowest_mixture_of_other_formulas": [{"formula": "Ir3Si5", "space_group": "P2_1/c", "share_of_atoms": 0.485, "formation_energy_eV_per_atom": -0.666, "structure_is_from": "the Materials Project"}, {"formula": "LaIrSi3", "space_group": "I4mm", "share_of_atoms": 0.455, "formation_energy_eV_per_atom": -0.893, "structure_is_from": "the Materials Project"}, {"formula": "Si", "share_of_atoms": 0.061}], "energy_above_that_mixture_meV_per_atom": 25}, "notes_on_the_results": {"notes": ["With a gap as narrow as this crystal's, r²SCAN can put the wrong valley lowest, as it does in Ge.", "The relaxed crystal is itself among the listed phases, one from Alexandria.", "No moments survive from a start with parallel spins.", "The band gap is indirect, from a point near k = (0.19, 0, 1.05) to the zone-boundary point k = (0, 0.5, 1). The least direct gap lies at the zone-boundary point k = (0, 0.5, 1). Here k is in the reciprocal axes of the conventional cell."]}, "run_times": {"relaxation_and_ground_state": ["The learned potential PET-MAD, first guess at the structure, which DFT may not use (22 atoms): 16 s on 4 vCPUs (AMD EPYC).", "r²SCAN single point, 6 runs (22 atoms): from 8 s (50 k-points, light settings) to 17 s (128 k-points) on 4 vCPUs (AMD EPYC), summing to 79 s.", "r²SCAN relaxation (22 atoms, 4×4×4 k-mesh, 5 steps): 9 s on 16 vCPUs (AMD EPYC).", "r²SCAN single point with band energies, 2 runs (22 atoms, 4×4×4 k-mesh): 11 s (bands at 47 k-points) and 13 s (bands at 62 k-points) on 16 vCPUs (AMD EPYC).", "r²SCAN+SOC single point with band energies (22 atoms, 50 k-points, bands at 9 k-points): 17 s on 16 vCPUs (AMD EPYC).", "Together these used 20 vCPU-minutes."]}}